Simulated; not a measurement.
{"material": "amorphous Si₉₄Zr₆ oxynitride with 28% N", "family": "silicate glasses and oxynitrides", "design": {"base": "Si", "second": "Zr", "second_percent": 6, "third": null, "third_percent": 0, "fourth": null, "fourth_percent": 0, "nitrogen": 28}, "nominal_atomic_percent": {"N": 17.83, "O": 45.86, "Si": 34.13, "Zr": 2.18}, "method": "One cell of this glass, which learned potentials quenched from the melt and DFT then relaxed. One cell's values scatter about the glass's. Springs kept the hot anions from pairing. So fast a quench leaves more disorder than a real glass has, and the composition may really crystallise or unmix. VASP then calculated the cells in r²SCAN+rVV10 at one k-point, without spin. A cell counts as relaxed if no force is over 0.15 eV/Å. A learned potential proposes how the ions follow a strain or a field, and directions in which it slides are pinned. That can leave one cell's modulus a fifth too high. The moduli are Voigt's averages, an upper bound. Neighbours are counted within 1.32 times the cation's usual distance to its three nearest anions, and their means are over the cations. The mean bond length averages each kind of bond's median. The formation energy is from the elements' crystals and molecules, whose runs had their own cutoff and k-meshes, with no correction. The electrons' responses are plain r²SCAN's. The spectrum is of independent electrons on a finer mesh, with the empty bands raised by HSE06's shift. Tauc's line is fitted where α is 30,000 to 200,000 per cm, and no gap is given where it ends well below the cells' lowest transitions. The index is at 633 nm, from ε∞ in a finite field, with that spectrum's dispersion.", "check_against_measurements": {"summary": "Against measurements on dense films and bulk glasses of oxides and oxynitrides, this method's mean error, and its root-mean-square error in a change, were: density 1% low and 5% (45 cases); Young's modulus 18% low and 21% (29 cases); index 1% high and 3% (34 cases); dielectric constant κ 3% low and 37% (76 cases); Tauc gap 13% low and 23% (31 cases, and 1 with no value). Over amorphous materials of all sorts, they were 1% high and 2% for 50 bond lengths, and 1% high and 13% for 53 coordination numbers. No formation energy or thermal conductivity was compared.", "properties": {"density": {"bar": "met", "least_change_taken_as_resolved": "12%"}, "Young's modulus": {"bar": "missed, with an error in a change of 21% (23% among films), against a bar of 11% and 64% for predicting no change", "least_change_taken_as_resolved": "26%"}, "refractive index": {"bar": "missed, with an error in a change of 4.1% among films, against a bar of 3.5% and 19% for predicting no change", "least_change_taken_as_resolved": "7%"}, "dielectric constant κ": {"bar": "missed, with an error in a change of 37% (45% among films), against a bar of 15% and 90% for predicting no change", "least_change_taken_as_resolved": "57%"}, "Tauc gap": {"bar": "missed, with an error in a change of 23%, against a bar of 9% and 39% for predicting no change", "least_change_taken_as_resolved": "26%"}, "mean bond length": {"bar": "missed, with an error in a change of 2.7% among films, against a bar of 2% and 22% for predicting no change", "least_change_taken_as_resolved": "4%"}, "mean coordination number": {"bar": "missed, with an error in a change of 13% (15% among films), against a bar of 10% and 69% for predicting no change", "least_change_taken_as_resolved": "17%"}}}, "atoms_in_the_cell": {"N": 18, "O": 45, "Si": 34, "Zr": 2}, "density_g_per_cm3": 2.648, "youngs_modulus_gpa": 107.406, "mean_coordination": 4.083, "mean_bond_length_angstrom": 1.696, "formation_energy_ev_per_atom": -2.367, "static_dielectric_constant": 5.317, "refractive_index": 1.657, "tauc_gap_ev": 5.088, "bulk_modulus_gpa": 71.066, "shear_modulus_gpa": 43.027, "electronic_dielectric_constant": 2.697, "hse06_gap_between_levels_at_gamma_ev": 4.676, "failures": [], "structure_from_the_learned_potential": {"cubic_cell_side_angstrom": 10.987, "positions_angstrom": {"N": [[2.236, 8.216, 2.865], [7.183, 8.58, 9.626], [6.568, 9.183, 4.733], [0.23, 4.071, 10.903], [0.421, 6.732, 1.064], [0.066, 9.134, 4.291], [10.548, 6.973, 6.19], [9.662, 2.196, 4.065], [9.311, 4.428, 1.964], [1.572, 0.038, 3.113], [1.631, 3.544, 8.502], [7.437, 3.595, 5.208], [10.479, 1.658, 1.452], [8.879, 10.546, 5.217], [0.484, 0.399, 5.815], [5.733, 1.784, 0.407], [1.873, 2.917, 1.936], [6.345, 0.682, 4.934]], "O": [[0.306, 9.822, 1.138], [3.8, 4.903, 8.369], [5.755, 6.309, 9.526], [5.899, 2.446, 3.102], [3.712, 4.152, 3.555], [5.955, 4.843, 7.192], [9.245, 10.386, 2.596], [8.744, 8.554, 7.67], [4.332, 7.645, 4.823], [7.056, 6.712, 0.852], [6.498, 6.248, 4.984], [5.741, 3.742, 9.571], [6.35, 10.915, 2.316], [9.136, 10.634, 10.977], [9.275, 1.96, 6.479], [6.87, 4.164, 0.848], [8.03, 1.943, 1.858], [1.891, 0.82, 8.072], [10.485, 5.239, 8.233], [10.927, 8.077, 9.636], [4.335, 9.891, 3.447], [2.891, 9.816, 1.094], [2.026, 6.0, 6.998], [0.423, 6.404, 3.711], [10.115, 4.348, 5.693], [4.231, 4.06, 0.873], [9.144, 5.779, 10.895], [4.981, 2.934, 5.517], [2.658, 3.705, 6.029], [2.513, 5.653, 2.028], [1.361, 6.069, 9.57], [3.577, 1.931, 9.827], [6.106, 7.814, 6.993], [4.936, 8.114, 0.234], [10.387, 10.787, 8.377], [6.924, 10.24, 7.317], [1.297, 9.294, 7.439], [1.155, 1.647, 10.426], [3.559, 1.086, 1.492], [2.464, 8.155, 10.333], [3.04, 1.787, 4.167], [4.319, 10.485, 10.287], [2.531, 9.553, 5.204], [8.26, 5.643, 6.854], [9.048, 7.89, 3.984]], "Si": [[3.386, 8.734, 4.087], [5.895, 7.725, 5.359], [6.504, 1.496, 1.903], [1.439, 6.752, 2.487], [2.581, 4.542, 7.402], [6.3, 7.472, 10.554], [0.601, 4.603, 9.319], [7.95, 5.324, 0.953], [1.069, 7.339, 10.582], [9.406, 9.514, 3.947], [1.208, 10.34, 4.675], [2.096, 1.994, 9.149], [0.733, 10.833, 7.472], [9.847, 5.543, 6.74], [4.259, 0.987, 0.004], [0.703, 2.573, 0.685], [6.992, 5.082, 6.01], [9.891, 0.933, 5.359], [10.565, 7.501, 4.585], [10.387, 5.257, 0.848], [3.563, 3.17, 4.822], [2.496, 1.424, 2.678], [1.645, 9.678, 2.058], [10.036, 10.935, 1.272], [5.825, 10.422, 3.774], [3.708, 9.1, 10.93], [9.382, 2.63, 2.4], [7.14, 8.687, 7.929], [5.584, 3.469, 0.154], [9.08, 3.157, 5.35], [7.255, 10.457, 5.746], [3.109, 4.165, 2.048], [6.256, 2.384, 4.7], [5.361, 5.015, 8.662]], "Zr": [[9.356, 9.408, 9.417], [0.863, 7.418, 7.692]]}}, "structure_relaxed_by_dft": {"cubic_cell_side_angstrom": 10.978, "positions_angstrom": {"N": [[2.231, 8.206, 2.869], [7.167, 8.573, 9.621], [6.57, 9.177, 4.729], [0.234, 4.07, 10.906], [0.406, 6.747, 1.066], [0.071, 9.12, 4.298], [10.54, 6.974, 6.197], [9.658, 2.192, 4.07], [9.296, 4.433, 1.96], [1.574, 0.038, 3.112], [1.622, 3.54, 8.497], [7.439, 3.596, 5.196], [10.471, 1.654, 1.453], [8.881, 10.538, 5.231], [0.494, 0.402, 5.81], [5.736, 1.781, 0.402], [1.877, 2.905, 1.933], [6.352, 0.682, 4.918]], "O": [[0.301, 9.824, 1.131], [3.79, 4.902, 8.378], [5.762, 6.294, 9.529], [5.885, 2.443, 3.091], [3.7, 4.161, 3.556], [5.935, 4.854, 7.176], [9.245, 10.378, 2.611], [8.743, 8.553, 7.665], [4.336, 7.633, 4.82], [7.049, 6.716, 0.872], [6.505, 6.241, 4.965], [5.743, 3.726, 9.549], [6.348, 10.902, 2.305], [9.098, 10.63, 0.002], [9.27, 1.968, 6.486], [6.86, 4.167, 0.844], [8.027, 1.941, 1.866], [1.911, 0.814, 8.065], [10.472, 5.234, 8.233], [10.905, 8.083, 9.626], [4.339, 9.88, 3.435], [2.876, 9.787, 1.087], [2.03, 5.997, 6.989], [0.423, 6.389, 3.711], [10.115, 4.353, 5.687], [4.227, 4.054, 0.865], [9.131, 5.777, 10.873], [4.987, 2.937, 5.508], [2.661, 3.691, 6.031], [2.487, 5.638, 2.002], [1.345, 6.067, 9.571], [3.577, 1.937, 9.822], [6.102, 7.804, 6.985], [4.919, 8.095, 0.237], [10.388, 10.792, 8.368], [6.91, 10.232, 7.314], [1.306, 9.287, 7.426], [1.144, 1.639, 10.411], [3.562, 1.065, 1.486], [2.453, 8.162, 10.292], [3.062, 1.779, 4.157], [4.315, 10.474, 10.273], [2.546, 9.547, 5.199], [8.251, 5.633, 6.856], [9.04, 7.876, 3.987]], "Si": [[3.391, 8.721, 4.079], [5.899, 7.716, 5.35], [6.501, 1.491, 1.896], [1.432, 6.748, 2.482], [2.577, 4.535, 7.401], [6.297, 7.467, 10.555], [0.594, 4.597, 9.318], [7.942, 5.324, 0.957], [1.058, 7.35, 10.574], [9.396, 9.502, 3.961], [1.216, 10.33, 4.675], [2.095, 1.992, 9.141], [0.744, 10.828, 7.461], [9.839, 5.544, 6.74], [4.265, 0.986, 10.974], [0.705, 2.566, 0.684], [6.985, 5.078, 6.001], [9.89, 0.936, 5.368], [10.56, 7.491, 4.591], [10.375, 5.262, 0.848], [3.565, 3.167, 4.819], [2.502, 1.417, 2.673], [1.635, 9.671, 2.061], [10.014, 10.932, 1.275], [5.828, 10.409, 3.765], [3.7, 9.089, 10.911], [9.378, 2.629, 2.406], [7.131, 8.68, 7.929], [5.583, 3.465, 0.144], [9.081, 3.161, 5.351], [7.253, 10.452, 5.747], [3.105, 4.159, 2.042], [6.259, 2.382, 4.688], [5.356, 5.009, 8.655]], "Zr": [[9.344, 9.421, 9.409], [0.867, 7.415, 7.695]]}}, "run_times": ["melt and quench on the learned potential PET-MAD-S 1.6 (with VASP's single points, to correct its pressure), 6 runs (99 to 102 atoms): 3,388 to 11,567 s each on 4 vCPUs (AMD EPYC, Intel Xeon).", "r²SCAN+rVV10 relaxation in VASP, 6 runs (99 to 102 atoms): 257 to 473 s each on 16 vCPUs (AMD EPYC, Intel Xeon).", "r²SCAN response to a field in VASP, 4 runs (99 to 102 atoms): 984 to 2,147 s each on 16 vCPUs (AMD EPYC, Intel Xeon).", "r²SCAN+rVV10 force constants in VASP, 4 runs (99 to 102 atoms): 318 to 762 s each on 16 vCPUs (AMD EPYC, Intel Xeon).", "r²SCAN+rVV10 elastic constants in VASP, 6 runs (99 to 102 atoms): 674 to 1,005 s each on 16 vCPUs (AMD EPYC, Intel Xeon).", "HSE06 levels in VASP, 4 runs (99 to 102 atoms): 102 to 208 s each on 16 vCPUs (AMD EPYC).", "r²SCAN optical spectrum in VASP, 4 runs (99 to 102 atoms): 358 to 805 s each on 16 vCPUs (AMD EPYC, Intel Xeon).", "r²SCAN response to a field in VASP (again, by damped steps, as the Born charges had missed their sum rule), 2 runs (99 to 102 atoms): 994 to 1,548 s each on 16 vCPUs (AMD EPYC, Intel Xeon)."]}